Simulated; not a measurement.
{"step": "HN(CH3)2* → N(CH3)2* + H*", "face": "Rh(111)", "about": "Part of a network of reactions for the thermal atomic layer deposition of Rh on itself. The slab was cut from the crystal at rev-vdW-DF2's lattice (a = 3.811 Å), and is 6.6 Å thick, with its lowest 50% of atoms held. In rev-vdW-DF2's tests of this slab with Cl, CO and an adatom, a finer k-mesh than the energies' moved an energy of adsorption by up to 0.01 eV (0.6%), a wider cell (where the site was the same) by 0.04 eV (2.1%), and more held layers by 0.06 eV (3.0%), where the percentages are of those energies' mean size. The clean slab has no moment in rev-vdW-DF2, but r²SCAN+rVV10 has a magnetic state that is 3 meV an atom lower, which isn't used.", "method": "Plane-wave PAW DFT in our DFT code. rev-vdW-DF2 made the structures and vibrations, from starts that learned potentials proposed, and r²SCAN+rVV10, optB88-vdW and RPBE are single points on those structures. optB88-vdW is close kin to rev-vdW-DF2, so their agreement shows little, and RPBE has no dispersion, so it binds large fragments too weakly. A star marks what is adsorbed. Each fragment is alone in its cell on a clean face, where a film that grows is crowded and rough. Energies are electronic, with no zero-point energy unless they say so. The slab is Rh64, with its lowest 32 atoms held, in a cell of 1.01 nm² by 22.5 Å, with a dipole correction. Its k-mesh is 2×2 shifted for structures and 3×3 shifted for energies, which are extrapolated from a Gaussian smearing of 0.2 eV. Each energy had a search for lower electronic states. rev-vdW-DF2's also tested for a magnet, and the other methods have spin only where it found one. Wavenumbers are with the slab held still, so by the reduced mass the stretch of a bond to one of its atoms is too low, by up to about half where that atom is much the lighter. Reactants and products are each at their lowest found, and apart, from runs that aren't among those timed here. Free molecules and solids were relaxed in rev-vdW-DF2 too, in cells and meshes of their own, and each method has one cutoff for them and the slab. Atoms count as bonded within 1.22 times the sum of their covalent radii plus 0.1 Å, and hollows of different stacking aren't told apart.", "search": "The learned potential PET-MAD began 18 scans and 40 guesses with the bonds half made, and refined the lowest, which it also tried at 24 other places. Another learned potential climbed from 32 copies of the lowest tops. DFT tried 3 of the lowest paths, and a lower one may exist. Moves between sites and conformers are taken to be faster than the step. One calculator jumped between all these structures, which is the likely cause of any warning on its trajectory's energy.", "known_errors": ["Against 15 barriers of small molecules on Ru, Rh, Ir and NiAl, derived from measurements (three are those of functionals that match molecular beams, one of them RPBE), the mean absolute error was 0.41 eV (46% of the mean size) in rev-vdW-DF2, 0.50 (55%) in r²SCAN+rVV10, 0.35 (39%) in optB88-vdW and 0.16 (18%) in RPBE. On average rev-vdW-DF2 put the 7 from the gas 0.56 eV (77%) too low, the 5 splittings on the surface 0.29 eV (31%) too low and the 3 recombinations 0.28 eV (22%) too high. In rev-vdW-DF2, 29 differences between them of over 0.2 eV (0.87 on average) were 58% off, and 86% had the right sign. So rev-vdW-DF2 missed our pass mark (0.2 eV and 25%, with differences under 50% off and 85% right in sign). RPBE met it. Trends between faces are barely tested. No measured case had a halogen, a precursor or a large ligand, or was on Mo or a silicide.", "A random 162 steps were searched again on PET-MAD alone, about three times as hard and from another seed. In rev-vdW-DF2 its top was over 0.1 eV lower (about 14% of a typical barrier) in 24, and that much higher in 11. Only 10 of the lower ones were converged saddles that lead to the products, and those were at most 0.5 eV lower.", "As a test of the program alone, VASP made r²SCAN+rVV10 single points on the same structures for 1099 steps of smaller fragments without spin. Its barriers differed from our DFT code's by a mean 0.004 eV (0.6% of their mean size), and by at most 0.03."], "outcome": "The top is a saddle that was converged on DFT's forces, with a negative curvature along its mode. DFT relaxations from its two sides gave the structures before and after it. Those could stop at 0.05 eV/Å, so either may be a shelf and no true minimum.", "top_above_the_reactants_eV": {"rev-vdW-DF2": 1.21, "r²SCAN+rVV10": 1.29, "optB88-vdW": 1.27, "RPBE": 1.3, "range": "0.09 eV, 7% of their mean size (0.08 eV without RPBE)"}, "top_above_the_free_molecule_eV": {"rev-vdW-DF2": -0.19, "r²SCAN+rVV10": -0.32, "optB88-vdW": -0.17, "RPBE": 0.88, "range": "1.20 eV, 308% of their mean size (0.15 eV without RPBE)", "signs": "differ, but only by RPBE's"}, "reaction_energy_eV": {"rev-vdW-DF2": 0.12, "r²SCAN+rVV10": 0.03, "optB88-vdW": 0.21, "RPBE": 0.37, "range": "0.34 eV, 186% of their mean size (0.18 eV without RPBE)", "signs": "too near zero to tell"}, "rates": {"about": "By transition-state theory, at kT/h over the highest in free energy of the top and the two sides, with no tunnelling, diffusion or count of equivalent paths. Where two fragments meet, a constant is per site, and is to be multiplied by both coverages. The adsorbate's atoms vibrate harmonically on a rigid slab, with imaginary modes and those under 50 cm⁻¹ raised to that, which understates the entropy of what is loosely bound.", "°C": [200, 300, 400], "forward": {"rev-vdW-DF2_zero_point_change_to_the_top_eV": -0.3, "rev-vdW-DF2_prefactor_over_the_top_at_300_°C_per_s": "1.3e+13", "log10_rate_constant_per_s": {"rev-vdW-DF2": [3.3, 5.1, 6.4], "r²SCAN+rVV10": [2.5, 4.4, 5.8], "optB88-vdW": [2.7, 4.6, 6.0], "RPBE": [2.4, 4.3, 5.8], "range": [0.9, 0.8, 0.6], "range_without_RPBE": [0.8, 0.7, 0.6]}}, "backward": {"rev-vdW-DF2_zero_point_change_to_the_top_eV": -0.09, "rev-vdW-DF2_prefactor_over_the_top_at_300_°C_per_s": "6.5e+13", "log10_rate_constant_per_s": {"rev-vdW-DF2": [3.1, 5.0, 6.4], "r²SCAN+rVV10": [1.3, 3.6, 5.2], "optB88-vdW": [3.3, 5.2, 6.6], "RPBE": [4.7, 6.4, 7.6], "range": [3.4, 2.8, 2.4], "range_without_RPBE": [2.0, 1.6, 1.4]}}, "from_the_gas": {"about": "Of an ideal gas that is trapped at every collision, and then either leaves or takes this step, on 15 sites a nm².", "collisions_per_site_and_s_at_10_Pa": [12000.0, 11000.0, 10000.0], "log10_chance_per_collision": {"rev-vdW-DF2": [-0.2, -0.5, -0.7], "r²SCAN+rVV10": [0.0, -0.1, -0.2], "optB88-vdW": [-0.3, -0.6, -0.9], "RPBE": [-11.1, -9.7, -8.7], "range": [11.1, 9.6, 8.5], "range_without_RPBE": [0.3, 0.5, 0.7]}}}, "in_rev-vdW-DF2": {"apart": {"HN(CH3)2*": "N to 1 Rh", "N(CH3)2*": "N to 2 Rh", "H*": "H to 3 Rh"}, "along_the_path": {"before": {"eV_against_the_top_on_the_structures_mesh": -1.21, "parting_N5–H6_Å": 1.03, "bonded": "N to 1 Rh"}, "top": {"eV_against_the_top_on_the_structures_mesh": 0.0, "parting_N5–H6_Å": 1.65, "bonded": "N to 1 Rh; H to 2 Rh"}, "after": {"eV_against_the_top_on_the_structures_mesh": -0.62, "parting_N5–H6_Å": 3.45, "bonded": "N to 1 Rh; H to 3 Rh"}}, "at_the_top": {"bonds_to_the_slab_Å": {"N5–Rh(s)": [2.02], "H6–Rh(s)": [1.86, 1.95]}, "own_bonds_Å": {"C1–N5": 1.45, "N5–C7": 1.45}, "bader_charge_e": -0.1, "bader_charges_e": {"C1": 0.33, "N5": -0.89, "C7": 0.33}, "work_function_eV": {"clean": 5.43, "with_it": 4.66}, "d_band_centre_of_the_bonded_atoms_when_clean_eV": -1.77, "largest_move_of_a_slab_atom_Å": 0.13, "wavenumbers_cm-1": "992i 63 88 92 195 210 258 269 304 476 494 813 904 1005 1044 1064 1147 1179 1365 1380 1384 1402 1404 1420 2841 2853 2906 2913 2932 2933", "structure_Å": "C1 0.00 0.00 2.89; H2 0.84 -0.66 3.19; H3 -0.73 -0.60 2.32; H4 -0.50 0.37 3.81; N5 0.48 1.12 2.10; H6 -0.73 1.86 1.26; C7 1.27 2.05 2.88; H8 2.24 1.60 3.16; H9 1.47 2.97 2.30; H10 0.73 2.33 3.80; Rh(s) 0.86 0.87 0.12; Rh(s) -1.89 0.90 0.02; Rh(s) -0.54 3.24 0.03"}}, "notes": ["No barrier was sought between the gas and its adsorbed state."], "run_times": ["a search for a fragment's poses with the learned potential PET-MAD (74 atoms): 477 s on 16 vCPUs (AMD EPYC).", "a search for a step's saddles with the learned potential PET-MAD (74 atoms): 472 s on 16 vCPUs (AMD EPYC).", "rev-vdW-DF2 search for a saddle and its ends in our DFT code, with the learned potential PET-MAD choosing the steps, 2 runs (74 atoms): 426 to 720 s each on 16 vCPUs (AMD EPYC).", "rev-vdW-DF2 relaxation of a slab in our DFT code (64 atoms): 27 s on 16 vCPUs (AMD EPYC).", "rev-vdW-DF2 single point on a slab in our DFT code, with a search for lower electronic states, 3 runs (64 to 74 atoms): 21 to 287 s each on 16 vCPUs (AMD EPYC).", "r²SCAN+rVV10 single point on a slab in our DFT code, with a search for lower electronic states, 2 runs (64 to 74 atoms): 103 to 201 s each on 16 vCPUs (AMD EPYC).", "optB88-vdW single point on a slab in our DFT code, with a search for lower electronic states, 2 runs (64 to 74 atoms): 43 to 62 s each on 16 vCPUs (AMD EPYC).", "RPBE single point on a slab in our DFT code, with a search for lower electronic states, 2 runs (64 to 74 atoms): 26 to 58 s each on 16 vCPUs (AMD EPYC).", "searches for saddles and their ends with a learned potential, and not DFT (74 atoms): 5 s on one shared H100.", "rev-vdW-DF2 force constants of an adsorbate by finite differences in our DFT code, 2 runs (74 atoms): 528 to 605 s each on 16 vCPUs (AMD EPYC)."]}